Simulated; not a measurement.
{"formula": "C8H6BCl2N", "space_group": "P-1", "property": "Bader charges", "method": {"name": "r²SCAN+rVV10, with Bader's analysis of the density", "program": "our DFT code", "known_error": "In our tests on over 100 crystals, our DFT code's and VASP's mean charges of an element differed by 0.01 e in the median, and by about 0.3 e at most, in perchlorates, where our DFT code's match a calculation with all the electrons."}, "notes": ["Sites are numbered by element in the order of the structure's list, and are given only where an element's atoms differ by 0.05 e or more.", "A Bader charge is not an oxidation state: in a salt it's usually smaller, and in an alloy it also counts how the atoms share the space.", "Our own script averages the atoms' charges, and gives any maximum of the density on a bond between two like atoms of a non-metal or metalloid to those atoms.", "The remaining notes are on the crystal's structure and ground state.", "In a crystal of molecules, the gap in r²SCAN+rVV10 was typically 35 to 45% narrower than by G₀W₀ in our tests."], "structure": {"cell": {"a": 7.229, "b": 8.137, "c": 14.331, "alpha": 88.9, "beta": 76.92, "gamma": 88.52}, "sites": [["C", "2i", 0.0378, 0.4149, 0.1601], ["C", "2i", 0.0468, 0.5874, 0.1673], ["C", "2i", 0.1342, 0.3375, 0.0793], ["C", "2i", 0.1455, 0.681, 0.0944], ["C", "2i", 0.1946, 0.1023, 0.3263], ["C", "2i", 0.1863, 0.9289, 0.3314], ["C", "2i", 0.2232, 0.1919, 0.4005], ["C", "2i", 0.2096, 0.8469, 0.412], ["C", "2i", 0.2779, 0.2208, 0.5549], ["C", "2i", 0.2877, 0.8792, 0.5917], ["C", "2i", 0.3059, 0.1597, 0.6395], ["C", "2i", 0.3113, 0.9886, 0.659], ["C", "2i", 0.3378, 0.7188, 0.9401], ["C", "2i", 0.3766, 0.3799, 0.9005], ["C", "2i", 0.44, 0.6629, 0.8548], ["C", "2i", 0.4622, 0.493, 0.8341], ["H", "2i", 0.0293, 0.3527, 0.768], ["H", "2i", 0.0498, 0.6533, 0.7812], ["H", "2i", 0.151, 0.8132, 0.0985], ["H", "2i", 0.1737, 0.1661, 0.2625], ["H", "2i", 0.1606, 0.863, 0.2707], ["H", "2i", 0.2275, 0.3246, 0.3976], ["H", "2i", 0.2776, 0.3513, 0.5386], ["H", "2i", 0.3309, 0.2445, 0.6925], ["H", "2i", 0.3373, 0.9468, 0.7272], ["H", "2i", 0.3241, 0.8483, 0.9572], ["H", "2i", 0.4494, 0.5452, 0.2341], ["H", "2i", 0.4903, 0.2487, 0.1981], ["B", "2i", 0.2528, 0.4336, 0.996], ["B", "2i", 0.2486, 0.9386, 0.4967], ["N", "2i", 0.2491, 0.1189, 0.4842], ["N", "2i", 0.2453, 0.6128, 0.0103], ["Cl", "2i", 0.1056, 0.1253, 0.0762], ["Cl", "2i", 0.1874, 0.6337, 0.4129], ["Cl", "2i", 0.3125, 0.6705, 0.619], ["Cl", "2i", 0.4221, 0.1728, 0.8714]], "relaxed_in": "r²SCAN+rVV10", "starting_structure": "a measured one from the Crystallography Open Database"}, "values": {"mean_charges_e": {"C": -0.05, "H": 0.08, "B": 2.07, "N": -1.59, "Cl": -0.29}, "charges_of_unlike_sites_e": {"C1": -0.01, "C2": 0.01, "C3": -0.6, "C4": 0.4, "C5": 0.01, "C6": 0.01, "C7": 0.4, "C8": -0.6, "C9": 0.4, "C10": -0.6, "C11": 0.01, "C12": 0.0, "C13": 0.4, "C14": -0.6, "C15": 0.01, "C16": 0.0}, "mean_basin_volumes_Å3": {"C": 11.0, "H": 6.5, "B": 2.9, "N": 11.9, "Cl": 30.7}}, "ground_state": {"method": "r²SCAN+rVV10", "program": "our DFT code", "energy_above_hull_meV_per_atom": 320, "magnetic_order": "none"}, "notes_on_the_results": {"notes": ["The remaining notes are on the crystal's structure and ground state.", "Its volume ends 5% smaller than in the measured structure from which it began. The calculation leaves out thermal and zero-point expansion."]}, "run_times": {"this_property": ["Our DFT code, r²SCAN+rVV10 single point with Bader charges (72 atoms, 60 k-points): 35 s on 16 vCPUs (AMD EPYC)."]}}